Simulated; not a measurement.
{"formula": "GaSb", "space_group": "F-43m", "property": "the electronic permittivity and Born charges in a chosen functional, on the same structure", "method": {"name": "the electrons' response, starting from the crystal as relaxed in r²SCAN+rVV10", "program": "our DFT code", "settings": {"functional": "pbesol"}, "in_general": "Perturbation theory in the chosen functional, with no U, gives the electrons' response to a uniform field, with local fields and exchange and correlation. The structure and magnetic order stay the ground state's, so a difference between functionals is the electrons' alone. Against about 20 crystals' measurements, the mean permittivity in PBEsol was typically 10% high, in r²SCAN 4% high and in HSE06 2% off, more at narrow gaps. Our DFT code, or in a repeat VASP, gives the permittivity and the Born charges, and our own scripts impose the crystal's symmetry and the charges' sum rule, and take square roots for the indices."}, "values": {"electronic_permittivity_in_PBEsol": null, "refractive_index_in_PBEsol": null, "birefringence_in_PBEsol": null}, "structure": {"cell": {"a": 6.104}, "sites": [["Ga", "4a", 0, 0, 0], ["Sb", "4c", 0.25, 0.25, 0.25]], "relaxed_in": "r²SCAN+rVV10", "starting_structure": "a calculated one from the Materials Project"}, "notes_on_the_results": {"notes": ["Electronic permittivity: no result. In PBEsol the crystal has no gap, or almost none, and so no permittivity."]}, "run_times": {"this_calculation": ["Our DFT code, PBEsol single point (2 atoms, 9×9×9 k-mesh): 2 s on 4 vCPUs (Intel Xeon)."]}}